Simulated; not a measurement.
{"formula": "RbClO3", "space_group": "R3m", "property": "the optical frequencies, with the atoms that move in each", "method": {"name": "lattice dynamics at Γ, starting from the crystal as relaxed in vdW-DF3-opt2", "program": "VASP 6.6.1", "run_in": "vdW-DF3-opt2", "as_run": ["VASP calculated the vibrations at Γ from displacements in vdW-DF3-opt2, for the relaxed crystal."], "in_general": "The harmonic frequencies at the zone centre of the primitive cell are calculated in the ground state's own method and magnetic order, for a metal or an insulator. They leave out the longitudinal shift, anharmonicity and the rest of the zone, so they can't show that a crystal is stable. Against 15 or more crystals' measurements, r²SCAN's and HSE06's highest frequency was typically 2 or 3% off, more if soft. Our DFT code gives the force constants, or VASP the forces on displaced atoms, from which our own scripts take them. The scripts impose the crystal's symmetry and the acoustic sum rule, and find the modes."}, "notes": ["VASP calculated the vibrations at Γ from displacements in vdW-DF3-opt2, for the relaxed crystal."], "structure": {"cell": {"a": 6.023, "c": 8.027}, "sites": [["Rb", "3a", 0, 0, 0], ["Cl", "3a", 0, 0, 0.4648], ["O", "9b", 0.134, 0.866, 0.3924]], "relaxed_in": "vdW-DF3-opt2", "starting_structure": "a measured one from the Crystallography Open Database"}, "values": {"lowest_optical_vibration_at_Γ_in_cm⁻¹": 87, "highest_vibration_at_Γ_without_the_longitudinal_shift_in_cm⁻¹": 880}, "notes_on_the_results": {"notes": ["Optical vibrations at Γ in cm⁻¹, each with the element that has the largest share of its kinetic energy: 87 (49% Rb), 111 (×2, 49% Rb), 138 (100% O), 154 (×2, 95% O), 453 (×2, 87% O), 574 (70% O), 875 (×2, 61% O), 880 (72% O). In a polar crystal these are the transverse frequencies.", "Each element's frequency in cm⁻¹, if one of its atoms moved in every primitive cell, all in step, with the other atoms held, as a root mean square over sites and directions: Rb 73, Cl 569 and O 490. The root mean square of all the frequencies at Γ, with the three acoustic ones as zero, is 458 cm⁻¹."]}, "run_times": {"this_calculation": ["VASP, vdW-DF3-opt2 forces in one displaced cell for Γ phonons, 8 runs (5 atoms, 108 k-points): 25 to 50 s each on 16 vCPUs, summing to 5.0 min."]}}